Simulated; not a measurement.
{"material": "P4/nmm LaOBr(001) on P-6m2 WN(10-10)", "what": "A dielectric film's permittivity, and the inverse capacitance of its ideal interface, calculated in r²SCAN+rVV10", "check_against_measurements": "The interface capacitance from this method failed its check against measurements, so it is only an ideal, abrupt interface's and shouldn't be taken for a real device's. On six measured capacitors it did worse than guessing, being about 60 m²/F too low for two of amorphous Al₂O₃, for which sapphire stood in, and from 7 too low to 9 too high for the others. The permittivities were far better than guessing, but also missed the bars that were set beforehand: the static one through a few crystals with soft modes, and the electronic one narrowly.", "cell": {"method": "Both lattices are from r²SCAN+rVV10 in VASP, and the electrode is strained to fit the film. This is the pair's smallest fit, whose faces needn't be those that would grow. The learned potential PET-MAD, with D3's dispersion, relaxed 32 placings and chose the endings and how the two lie. r²SCAN+rVV10 in our DFT code then relaxed the stack to 0.01 eV/Å, within any symmetry that it nearly had, and with the electrode's last 3 Å held where that potential left it. The DFT runs have no spin. It wasn't searched for unstable modes, and nothing tests whether the two would react.", "film": {"bulk_lattice_lengths_A": [4.143, 4.143, 7.401], "atoms": 30, "thickness_between_outer_atoms_A": 35.2, "plane_at_the_interface_before_relaxing": "1 Br"}, "electrode": {"bulk_lattice_lengths_A": [2.845, 2.845, 2.888], "atoms": 16, "thickness_between_outer_atoms_A": 7.8, "plane_at_the_interface_before_relaxing": "2 N", "strain_in_the_plane": "+3.0% and +1.5%"}, "shortest_distance_across": "3.51 Å, from the electrode's W to the film's Br"}, "definitions": "The permittivity is along the film's normal. For a film of thickness t, 1/C per area is t/(ε ε₀) plus this one interface's inverse capacitance, and a capacitor's other interface adds its own. t counts from where the film would begin if all its atoms had the density of its middle, and each Å by which that plane is moved into the film adds 11.29/ε m²/F. A negative value only means that the film acts thinner than t. The added oxide thickness is the same quantity in Å of SiO₂. The electrode's imperfect screening is included. A small part of that, the Fermi level's rise within its bands, was worked out from its levels outside the program. Here t counts from 1.89 Å above the electrode's highest atom. Our DFT code's own output counts t from the input's dielectric_boundary, midway between the two sides, and lacks that small part, so it prints another value.", "with_relaxed_ions": {"method": "r²SCAN+rVV10, on 6×6 k-points with 0.15 eV of Gaussian smearing. A charged sheet over the film draws in 3×10¹² electrons per cm², and the values come from a straight line through the potential's change in the film. The ions relax in its field, at 0 K, with the film free along its normal and in shear but clamped in its plane. Constant forces cancel those that the first relaxation left.", "program": "Our DFT code (PAW, 500 eV)", "known_error": "The permittivity was a median of 4% from measurements at room temperature, on 39 crystals, but four of the five measured above 30 came out 18 to 110% too high. The inverse capacitance failed its check, and in trials on about 40 stacks a thicker film, a tighter relaxation or an electrode's finer k-mesh moved it by up to 0.8 m²/F, but for one that then fell into another structure. Along one direction, this crystal's permittivity was 37% too high in a stack and 23% in the bulk.", "errors_from_the_lines_bend_and_any_leak_alone": {"permittivity": 0.04, "inverse_capacitance_m2_per_F": 0.07}, "static_permittivity": 11.1, "inverse_interface_capacitance_m2_per_F": 6.1, "added_oxide_thickness_A": 2.1}, "with_frozen_ions": {"method": "r²SCAN+rVV10, on 6×6 k-points with 0.15 eV of Gaussian smearing. A charged sheet over the film draws in 3×10¹² electrons per cm², and the values come from a straight line through the potential's change in the film. The ions are frozen.", "program": "Our DFT code (PAW, 500 eV)", "known_error": "The permittivity was 5% too high on average, against 36 measured crystals. This inverse capacitance wasn't compared with measurements. A k-mesh twice as fine moved it by up to 0.3 m²/F on ten electrodes. VASP repeated it within 0.5 on five of the six stacks that had a value in both codes.", "errors_from_the_lines_bend_and_any_leak_alone": {"permittivity": 0.002, "inverse_capacitance_m2_per_F": 0.03}, "electronic_permittivity": 4.27, "inverse_interface_capacitance_m2_per_F": 7.2, "added_oxide_thickness_A": 2.5}, "bulk_crystal": {"method": "The dielectric response of the film's bulk crystal in r²SCAN+rVV10, along the film's normal, at 0 K and in a fixed cell", "program": "our DFT code", "known_error": "Against measurements, the electronic value was 5% too high on average (41 crystals). The static one was a median of 5% off (43), but up to 60% too high where a mode is soft, and over three times too high in rutile.", "pressure_at_this_lattice_GPa": 0.1, "static_permittivity": 11.1, "electronic_permittivity": 4.27}, "structure": {"about": "As relaxed above. The first 30 atoms are the film's.", "cell_in_the_plane_A": [[4.143, 0.0], [0.0, 4.143]], "symbols": "Br La O O La Br Br La O O La Br Br La O O La Br Br La O O La Br Br La O O La Br W N W N W N W N W N W N W N W N", "positions_A": "2.07 0.00 51.87; 0.00 2.07 50.29; 0.00 0.00 49.09; 2.07 2.07 49.09; 2.07 0.00 47.90; 0.00 2.07 46.41; 2.07 0.00 44.36; 0.00 2.07 42.87; 0.00 0.00 41.68; 2.07 2.07 41.68; 2.07 0.00 40.48; 0.00 2.07 38.99; 2.07 0.00 36.95; 0.00 2.07 35.46; 0.00 0.00 34.26; 2.07 2.07 34.26; 2.07 0.00 33.07; 0.00 2.07 31.58; 2.07 0.00 29.54; 0.00 2.07 28.05; 0.00 0.00 26.86; 2.07 2.07 26.86; 2.07 0.00 25.66; 0.00 2.07 24.17; 2.07 0.00 22.13; 0.00 2.07 20.64; 0.00 0.00 19.45; 2.07 2.07 19.45; 2.07 0.00 18.26; 0.00 2.07 16.71; 1.03 3.10 6.00; 1.03 1.03 6.66; 2.07 4.14 8.29; 2.07 2.07 9.15; 1.09 3.16 10.81; 0.96 1.11 11.54; 2.07 4.14 13.14; 2.07 2.07 13.85; 3.10 1.03 6.00; 3.10 3.10 6.66; 4.14 2.07 8.29; 4.14 4.14 9.15; 3.05 0.98 10.81; 3.18 3.03 11.54; 0.00 2.07 13.19; 4.14 4.14 13.85"}, "run_times": ["structure search with the learned potential PET-MAD and D3 (46 atoms): 58 s on 16 vCPUs (AMD EPYC).", "r²SCAN+rVV10 relaxation of the stack in our DFT code (46 atoms): 143 s on 16 vCPUs (AMD EPYC).", "r²SCAN+rVV10 gating of the stack with frozen ions in our DFT code (46 atoms): 177 s on 16 vCPUs (AMD EPYC).", "r²SCAN+rVV10 gating of the stack with relaxed ions in our DFT code (46 atoms): 795 s on 16 vCPUs (AMD EPYC).", "r²SCAN+rVV10 dielectric response of the bulk crystal in our DFT code (6 atoms): 66 s on 16 vCPUs (Intel Xeon)."]}